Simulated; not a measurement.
{"formula": "La4GeBi2", "space_group": "I-42d", "property": "orbital make-up of the electronic states", "method": {"name": "r²SCAN+rVV10, with Löwdin's projections of the states", "program": "our DFT code", "known_error": "In our tests on 61 crystals, our DFT code and VASP agreed within 0.05 eV on a centre and 1 point on a share nine times in ten, but another choice of orbitals often changes a share by 10 to 60% of itself, and typically moves a centre by 0.1 eV, or by 0.3 for an early metal's d and 0.7 for a metal's p."}, "notes": ["Our DFT code projects the states on free atoms' orbitals, made orthogonal by Löwdin's method, and our own script averages over energy, so counts and shares are approximate.", "A shell's centre is the mean energy of the middle 80% of its filled states, over all its element's atoms, and its marks are the means around their 10% and 90% points. Its count includes its share of the bonds, so a formally empty shell has one too.", "Energies are from the Fermi level, and states are counted down to −12 eV, or −17 for La 5d, Ge 4s, Ge 4p, Bi 6s and Bi 6p. A shell may have gaps between its marks, so its centre is a mean and needn't be a level. Weight in a distant band can pull a mark far out, and the centre too.", "Densities of states are of both spins, and are converged to about 5%, except beside narrow peaks and in dips. Those at the Fermi level are averaged over about 0.1 eV, so beside a steep edge they take in its tail.", "The rest of the states lies in shells that aren't named, such as most elements' outer s, or in no orbital, as between the atoms. Most metals' empty p shells aren't projected on, so their neighbours' counts and shares take in part of that weight.", "The d shell of La is wide enough to take in part of the neighbours' states, so its weight in the filled states and at the Fermi level can be too high.", "The f shell of La is empty in the free atom, so its count is mixed in from other states, and its weight in the filled states and at the Fermi level depends much on the projection.", "These states are calculated without spin–orbit coupling, which would split Bi 6p."], "caution": "The crystal's structure or ground state is in some doubt; see the notes after the results.", "structure": {"cell": {"a": 9.618, "c": 9.842}, "sites": [["La", "16e", 0.0688, 0.1944, 0.2953], ["Ge", "4a", 0, 0, 0], ["Bi", "8d", 0.3871, 0.25, 0.125]], "relaxed_in": "r²SCAN+rVV10", "starting_structure": "a calculated one, made by putting other elements into a structure from the Materials Project or the Crystallography Open Database and relaxing it with the learned potential PET-OMat"}, "values": {"filled_shells": {"La 5d": {"electrons_per_atom": 2.1, "centre_eV": -1.98, "lower_mark_eV": null, "upper_mark_eV": -0.3}, "La 4f": {"electrons_per_atom": 0.1, "centre_eV": -1.5, "lower_mark_eV": -3.7, "upper_mark_eV": -0.2}, "Ge 4s": {"electrons_per_atom": 1.4, "centre_eV": -7.84, "lower_mark_eV": -7.9, "upper_mark_eV": -7.4}, "Ge 4p": {"electrons_per_atom": 3.0, "centre_eV": -1.63, "lower_mark_eV": -2.8, "upper_mark_eV": -1.1}, "Bi 6s": {"electrons_per_atom": 1.6, "centre_eV": -10.88, "lower_mark_eV": -11.1, "upper_mark_eV": -10.7}, "Bi 6p": {"electrons_per_atom": 3.6, "centre_eV": -2.46, "lower_mark_eV": -3.4, "upper_mark_eV": -1.4}}, "states_at_the_fermi_level_per_eV_per_atom": 0.65, "mean_states_per_eV_per_atom_in_ranges_from_the_fermi_level": {"−1.5 to 0 eV": 0.54, "−0.3 to 0 eV": 0.5, "0 to 0.3 eV": 0.89, "0 to 1.5 eV": 1.22}, "shares_at_the_fermi_level_percent": {"La 5d": 81, "La 4f": 7, "Bi 6p": 4, "Ge 4p": 3, "the rest": 5}, "states_at_the_fermi_level_per_eV_per_atom_of_its_element": {"La 5d": 0.92, "La 4f": 0.08, "Ge 4s": 0.007, "Ge 4p": 0.12, "Bi 6s": 0.006, "Bi 6p": 0.094}}, "ground_state": {"method": "r²SCAN+rVV10", "program": "our DFT code", "energy_above_hull_meV_per_atom": 20, "magnetic_order": "ferromagnetic"}, "notes_on_the_results": {"notes": ["Part of La 5d lies far down, among the s bands, which pull its lower mark down to −6.2 eV, so that isn't given as a value.", "Within 1.5 eV of the Fermi level the density of states, per eV and atom and averaged over about 0.1 eV, is highest (3.19) at the upper end of that range. Within 1.5 eV of the Fermi level it is lowest (0.041) at −0.75 eV.", "The remaining notes are on the crystal's structure and ground state.", "DFT often gives a metal weak moments that the real one lacks, so this one's may not be real."]}, "run_times": {"this_property": ["Our DFT code, r²SCAN+rVV10 single point with density of states (14 atoms, 5×5×5 k-mesh, 10×10×10 k-mesh for the density of states, spin-polarised): 3.5 min on 16 vCPUs (AMD EPYC)."]}}